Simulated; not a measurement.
{"formula": "RaZrO3", "space_group": "Pm-3m", "property": "relaxed structure and formation energy", "method": {"name": "r²SCAN", "program": "dft", "known_error": "On oxides and halides in our tests, it missed measured formation enthalpies by 0.07 eV per atom and volumes by 1% on average."}, "notes": ["A learned potential took the relaxation's first steps, and DFT finished it. No distortion of lower symmetry was looked for, except any that an order of spins or orbitals brings, so the crystal may be unstable against one.", "The values with spin–orbit coupling rest on a further run, with no atom moved. All the others leave it out.", "The hull is built from a list of measured and predicted phases of these elements, in the same method. Most of those were relaxed by a learned potential and then loosely by DFT, which in a few left the potential's cell as it was.", "In our tests the cohesive energies of 22 transition metals missed by 0.4 eV per atom on average, and a compound carries its elements' errors in proportion.", "The formation energy is relative to bcc Ra, ω-Zr (lower in r²SCAN than its usual form) and O₂ molecules.", "Our list of phases has no other structure of this formula, so none was compared.", "Nearly all the compounds of Ra from which the hull is built are copies of like elements' compounds, so a missing competing phase is likelier than usual.", "Radium has no stable isotope, so this crystal is radioactive.", "The gap in r²SCAN is typically 20 to 30% too narrow, by our tests."], "structure": {"cell": {"a": 4.245}, "sites": [["Ra", "1a", 0, 0, 0], ["Zr", "1b", 0.5, 0.5, 0.5], ["O", "3c", 0, 0.5, 0.5]], "relaxed_in": "r²SCAN", "before_relaxation": {"source": "a guess, made by putting other elements into another crystal's structure, with its cell estimated from like compounds, by learned potentials and a fit to DFT's volumes", "space_group": "Pm-3m", "cell": {"a": 4.246}, "sites": [["Ra", "1a", 0, 0, 0], ["Zr", "1b", 0.5, 0.5, 0.5], ["O", "3c", 0, 0.5, 0.5]]}}, "values": {"formation_energy_eV_per_atom": -3.519, "energy_above_hull_meV_per_atom": 0, "cohesive_energy_eV_per_atom": 6.65, "band_gap_eV": 3.72, "gap_is_direct": false, "least_direct_gap_eV": 3.86, "density_g_per_cm3": 7.93, "volume_Å3_per_atom": 15.3, "magnetic_order": "none", "formation_energy_with_spin_orbit_eV_per_atom": -3.518, "band_gap_with_spin_orbit_eV": 3.69, "least_direct_gap_with_spin_orbit_eV": 3.72, "dimensions_of_bonding": 3, "is_polar": false, "nearest_neighbours_Å": {"Zr–O": 2.12, "Ra–O": 3.0}, "neighbours": {"Ra": "12 O at 3.00 Å [RaO₁₂ cuboctahedron]", "Zr": "6 O at 2.12 Å [ZrO₆ octahedron]", "O": "2 Zr at 2.12 Å (180° apart) and 4 Ra at 3.00 Å"}, "shortest_distances_of_other_pairs_Å": {"Ra–Zr": 3.68}, "lowest_mixture_of_other_formulas": [{"formula": "Ra4Zr3O10", "space_group": "I4/mmm", "share_of_atoms": 0.85, "formation_energy_eV_per_atom": -3.418, "structure_is_by_analogy": true}, {"formula": "ZrO2", "space_group": "P2_1/c", "share_of_atoms": 0.15, "formation_energy_eV_per_atom": -3.742, "structure_is_from": "the Materials Project"}], "energy_above_that_mixture_meV_per_atom": -53}, "notes_on_the_results": {"notes": ["Through its 12 O, Ra shares faces with 6 Ra and 8 Zr, and corners with 12 Ra. Through its 6 O, Zr shares faces with 8 Ra, and corners with 6 Zr (Zr–O–Zr 180°).", "The relaxed crystal is itself among the listed phases, one built by analogy with a form of BaZrO₃.", "No moments survive from a start with parallel spins.", "The band gap is indirect, from R to Γ. The least direct gap lies at Γ."]}, "run_times": {"relaxation_and_ground_state": ["The learned potential PET-MAD, first guess at the structure, which DFT may not use (5 atoms): 12 s on 4 vCPUs (AMD EPYC).", "r²SCAN single point, 3 runs (5 atoms): from 2 s (5×5×5 k-mesh) to 6 s (108 k-points, spin-polarised) on 4 vCPUs (AMD EPYC), summing to 11 s.", "r²SCAN relaxation (5 atoms, 108 k-points, 5 steps): 7 s on 4 vCPUs (AMD EPYC).", "r²SCAN single point with band energies, 2 runs (5 atoms, 108 k-points): 2 s (bands at 4 k-points) and 3 s (bands at 49 k-points) on 4 vCPUs (AMD EPYC).", "r²SCAN+SOC single point with band energies (5 atoms, 5×5×5 k-mesh, bands at 10 k-points): 7 s on 4 vCPUs (AMD EPYC).", "Together these used 2.8 vCPU-minutes."]}}